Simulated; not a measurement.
{"formula": "Ra2PdO4", "space_group": "I4/mmm", "property": "band gap", "method": {"name": "HSE06, without phonons or spin–orbit coupling", "program": "dft", "known_error": "In our tests HSE06 closed several narrow gaps, of up to 0.3 eV, and an optical one of 0.75 eV. A zero can also be false where the real crystal has a lower symmetry."}, "notes": ["The calculation keeps the crystal's symmetry, so it could miss a gap that needs orbitals or charges to order, or atoms to pair.", "The remaining notes are on the crystal's structure and ground state.", "Nearly all the compounds of Ra from which the hull is built are copies of like elements' compounds, so a missing competing phase is likelier than usual."], "structure": {"cell": {"a": 4.139, "c": 13.577}, "sites": [["Ra", "4e", 0, 0, 0.358], ["Pd", "2a", 0, 0, 0], ["O", "4c", 0, 0.5, 0], ["O", "4e", 0, 0, 0.1494]], "relaxed_in": "r²SCAN", "starting_structure": "a guess, made by putting other elements into another crystal's structure, with its cell estimated from like compounds, by learned potentials and a fit to DFT's volumes"}, "values": {"band_gap_eV": 0.0, "band_gap_with_spin_orbit_eV": null}, "ground_state": {"method": "r²SCAN", "program": "dft", "energy_above_hull_meV_per_atom": 30, "band_gap_eV": 0.0, "band_gap_with_spin_orbit_eV": 0.0, "magnetic_order": "none"}, "notes_on_the_results": {"notes": ["HSE06 with spin–orbit coupling wasn't run, since so plain a metal would have no gap with it either."]}, "run_times": {"this_property": ["HSE06 single point with band energies (7 atoms, 147 k-points, bands at 6 k-points): 33 s on 16 vCPUs (Intel Xeon).", "HSE06 single point (7 atoms, 147 k-points): 30 s on 16 vCPUs (Intel Xeon).", "Together these used 17 vCPU-minutes."]}}